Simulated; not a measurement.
{"formula": "PbTe", "space_group": "Fm-3m", "property": "thermal expansion", "method": {"name": "the quasi-harmonic approximation to first order (Grüneisen's relation), by finite displacements in r²SCAN+rVV10", "program": "The DFT code for the forces and stresses, with our own scripts for the phonons and their sums", "known_error": "In our test of r²SCAN on 31 insulators without moments, mostly simple and all bonded in three dimensions, the mean coefficient near 300 K was typically 9% from the measured one, and nine in ten were within 20%."}, "notes": ["The phonons are frozen waves at 12 special wavevectors, in supercells of up to 12 atoms, with the crystal pulled and pushed by up to 0.8%.", "The modes and the stiffness are kept as at 0 K, so above 300 K a real crystal's coefficient usually rises further than these do.", "In our test, a finer set of wavevectors typically moved the Grüneisen parameter of a group of modes by under 0.1, but by up to 0.4, and its mean frequency by up to 6%.", "Left out are defects, melting and other changes of phase, and any anharmonicity beyond the modes' shift with strain.", "A mean coefficient is over the directions, and at one temperature unless a range is named. The bulk moduli are Reuss's bound. Those at 0 and 300 K are the static lattice's at those temperatures' volumes, so they have only the softening that comes from swelling. The modes are grouped by frequency, and their Grüneisen parameters are weighted by heat capacity. Those, the thermal pressures and any compliances are at the volume of 0 K with zero-point motion, and the mean coefficient is the thermal pressure over three times the modulus there.", "The vibrations are calculated without spin–orbit coupling, which can shift them with such heavy atoms.", "The remaining notes are on the crystal's structure and ground state.", "The ground state's two gaps alone don't show whether spin–orbit coupling has inverted the bands.", "Without spin–orbit coupling, the gap in r²SCAN+rVV10 of a compound of Pb, Bi or Po can be far wider than the real one, as it is in PbTe and Bi₂Te₃.", "With spin–orbit coupling a gap in r²SCAN+rVV10 is usually too narrow, unless the bands are inverted, so it needn't be nearer the real one than the gap without."], "values": {"mean_linear_expansion_at_300_K_1e-6_per_K": 20, "mean_linear_expansion_by_temperature_1e-6_per_K": {"100 K": 18.5, "200 K": 19.7, "300 K": 20, "400 K": 20, "500 K": 20, "700 K": 20, "1000 K": null, "1300 K": null}, "mean_linear_expansion_from_300_to_1000_K_1e-6_per_K": null, "fully_quasi_harmonic_expansion_at_300_K_1e-6_per_K": null, "mean_gruneisen_parameter_at_300_K": 2.22, "mean_frequency_by_third_of_the_modes_cm-1": {"lowest": 38, "middle": 69, "highest": 98}, "gruneisen_parameter_by_third_of_the_modes": {"lowest": 1.7, "middle": 3.0, "highest": 2.0}, "part_of_mean_expansion_by_third_of_the_modes_1e-6_per_K": {"lowest": 5.1, "middle": 9.1, "highest": 5.8}, "thermal_pressure_at_300_K_MPa_per_K": 2.7, "zero_point_swelling_percent_of_volume": 0.3, "volume_at_300_K_Å3_per_atom": 34.83, "density_at_300_K_g_per_cm3": 7.98, "static_bulk_modulus_GPa": 45, "bulk_modulus_at_0_K_GPa": 44, "bulk_modulus_at_300_K_GPa": 42, "heat_capacity_at_constant_pressure_at_300_K_J_per_K_mol_atoms": 25.7, "specific_heat_at_300_K_J_per_g_K": 0.153}, "measured": ["The measured bulk modulus is 39.8 GPa, at 300 K (quoted by Zhang et al., Physical Review B, 2009).", "The measured heat capacity is 25.25 J/(K·mol of atoms), at 298 K (quoted by the CRC Handbook of Chemistry and Physics, 2000).", "Measured: Grüneisen parameter 2 (approximate value).", "Measured: Grüneisen parameter 2.03 (rocksalt, temperature-independent value, diffraction).", "Measured: Grüneisen parameter 2.03 (rocksalt, X-ray diffraction).", "Measured: bulk modulus 41.1 GPa (NaCl type, single crystal, 298 K, ultrasonic).", "Measured: bulk modulus 39.8 GPa.", "Measured: bulk modulus 41 GPa (cubic, polycrystal, 293 K).", "Measured: density 8.16 g/cm³ (given as specific gravity).", "Measured: density 8.219 g/cm³ (NaCl-type).", "Measured: heat capacity 50.5 J/(mol K) (298 K).", "Measured: heat capacity 50.5 J/(mol K) (298.15 K, evaluated compilation).", "Measured: linear thermal expansion coefficient 19.8 10⁻⁶/K (298 K).", "Measured: linear thermal expansion coefficient 19.8 10⁻⁶/K (300 K).", "Measured: volume 33.61 Å³/atom (298 K, diffraction).", "Measured: volume 29.18 Å³/atom (diffraction).", "Measured: volume 33.36 Å³/atom (120 K, diffraction)."], "structure": {"cell": {"a": 6.492}, "sites": [["Pb", "4a", 0, 0, 0], ["Te", "4b", 0.5, 0.5, 0.5]], "relaxed_in": "r²SCAN+rVV10", "starting_structure": "a measured one from the Crystallography Open Database"}, "ground_state": {"method": "r²SCAN+rVV10", "program": "dft", "energy_above_hull_meV_per_atom": 0, "magnetic_order": "none"}, "notes_on_the_results": {"notes": ["The wavevectors were chosen by the learned potentials PET-OMAD and PET-MAD, which give 18.6 and 26.2 × 10⁻⁶/K for the mean coefficient, on structures that the potentials relaxed and DFT didn't. In our tests such a set typically missed a denser one's mean coefficient by 1%, and one time in ten by 4%.", "By 1000 K its mean length has changed by over 1.7%, beyond which this first-order theory isn't trusted. At face value, and if the crystal stays solid, its mean coefficients in 10⁻⁶/K are 20.2 at 1000 K, 20.2 at 1300 K and an average of 20.1 from 300 to 1000 K, none of which is counted as a result.", "The full quasi-harmonic approximation, which lets the crystal soften as it swells, gives 23.6 × 10⁻⁶/K, which differs by over 15%, and so isn't counted as a result. In our test on alkali halides it was 30 to 60% above measurement in PBEsol, and 10 to 25% in r²SCAN, while the first-order value was within 10% in both.", "No mode at these wavevectors has a negative Grüneisen parameter.", "In DFT the crystal passes our test of stability at the wavevectors that give these numbers, near the volume that zero-point motion gives it. It is stable throughout the zone in the learned potentials PET-OMAD, PET-MAD and PET-OMat, on structures that the potentials relaxed and DFT didn't.", "A separate calculation of its harmonic spectrum, by frozen waves, found no imaginary mode at its own wavevectors."]}, "run_times": {"this_property": ["The learned potential PET-OMAD, relaxation, and quasi-harmonic phonons in supercells (2-atom unit cell): 38 s on 4 vCPUs (AMD EPYC).", "The learned potential PET-MAD, relaxation, and quasi-harmonic phonons in supercells (2-atom unit cell): 42 s on 4 vCPUs (AMD EPYC).", "The learned potential PET-OMat, relaxation, and quasi-harmonic phonons in supercells (2-atom unit cell): 40 s on 4 vCPUs (AMD EPYC).", "r²SCAN+rVV10 single point, 12 runs: from 6 s (2 atoms, 7×7×7 k-mesh) to 2.9 min (4 atoms, 168 k-points) on 4 vCPUs (Intel Xeon), summing to 9.8 min.", "r²SCAN+rVV10 single point, 32 runs (12 atoms): from 68 s (60 k-points) to 4.0 min (72 k-points) on 16 vCPUs (Intel Xeon), summing to 78 min.", "Together these used 22 vCPU-hours."]}}